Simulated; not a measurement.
{"formula": "ScPdSb", "space_group": "F-43m", "property": "point defect", "of": {"defect": "Pd vacancy"}, "method": {"name": "HSE06 supercell at one k-point, with the atoms held where r²SCAN left them after a search in PBEsol, and corrected for its size", "program": "VASP 6.6.1, with our DFT code for the band gap and the permittivities, and pydefect 0.10.1 for the correction", "known_error": "This sort of defect wasn't checked systematically, but donors' levels deeper than 0.1 eV were 0.3 eV from measured ones on average, and anion vacancies' 0.5 eV."}, "notes": ["Charges from +2 to −2 were calculated, in a supercell of 48 atoms whose images lie 11.0 Å apart. There, at one mean-value k-point, away from Γ, VASP relaxed eleven defect structures with PBEsol, and then, with r²SCAN, the best at each charge that the defect held. A relaxation stops, often at its first step in the second functional, once it is predicted to gain under 4 meV more in the first or 8 meV in the second, and that gain is counted. One that runs out of steps may have up to 50 meV left. The size correction (after Kumagai and Oba) uses a static permittivity of 19.4."], "caution": "The crystal's structure or ground state is in some doubt; see the notes after the results.", "values": {"host_band_gap_eV": 0.47, "stable_charges": [0], "transition_levels": []}, "structure": {"cell": {"a": 6.342}, "sites": [["Sc", "4a", 0, 0, 0], ["Pd", "4c", 0.25, 0.25, 0.25], ["Sb", "4b", 0.5, 0.5, 0.5]], "relaxed_in": "r²SCAN", "starting_structure": "a calculated one from the Materials Project"}, "ground_state": {"method": "r²SCAN", "program": "our DFT code", "energy_above_hull_meV_per_atom": 0, "magnetic_order": "none"}, "notes_on_the_results": {"notes": ["VASP then ran HSE06 on one of the defect's structures and on the perfect cell, with the atoms held. Those are the states that were stable in r²SCAN or might become so, and the hybrid hasn't tested any other charge. The valence-band top is the perfect cell's highest level, moved by r²SCAN's step from its k-point to the true top, and the gap of 0.5 eV is HSE06's by our DFT code. These values leave out spin–orbit coupling, which narrows the ground state's gap by 0.06 eV.", "The defect is neutral at every Fermi level, with no level found in the gap. No positive state was found to be stable in the gap. No negative state was found to be stable in the gap.", "Counting from the valence-band top, the study from r²SCAN's energies, in the same gap, has no level in the gap.", "At a charge of 0, its 4 nearest Sc (at first 2.75 Å away) move about 0.15 Å inwards, and its 4 nearest Sb (at first 2.75 Å away) move about 0.05 Å inwards.", "The remaining notes are on the crystal's structure and ground state.", "Without spin–orbit coupling, a narrow gap in r²SCAN of a compound of Sb, Te, Hg or Tl can be too wide as well as too narrow."]}, "run_times": {"this_property": ["Our DFT code, r²SCAN single point (3 atoms, 5×5×5 k-mesh): 5 s on 4 vCPUs (AMD EPYC).", "Our DFT code, HSE06 single point with band energies (3 atoms, 6×6×6 k-mesh, bands at 1 k-point): 17 s on 16 vCPUs (AMD EPYC).", "Our DFT code, r²SCAN single point with band energies (3 atoms, 7×7×7 k-mesh, bands at 4 k-points): 6 s on 4 vCPUs (AMD EPYC).", "Our DFT code, r²SCAN DFPT Γ-point phonons, permittivity and Born charges with their ground state (3 atoms, 7×7×7 k-mesh, further k-points of its own for the field's response): 25 s on 4 vCPUs (AMD EPYC).", "pydefect, finite-size charge corrections, 11 runs: 2 to 3 s each on 4 vCPUs (Intel Xeon), summing to 24 s.", "Its runs, timed or not, include those on the perfect crystal, and the semilocal search for the defect's structures."]}}